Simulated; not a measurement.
{"formula": "YPtSb", "space_group": "F-43m", "property": "point defect", "of": {"defect": "As on Sb's site"}, "method": {"name": "r²SCAN supercell at one k-point, searched from several starting structures in PBEsol, corrected for its size, and set against HSE06's band edges", "program": "VASP 6.6.1, with our DFT code for the band edges and the permittivity, and pydefect 0.10.1 for the correction", "known_error": "This sort of defect wasn't checked systematically, but donors' levels deeper than 0.1 eV were 0.4 eV from measured ones on average, and anion vacancies' 0.6 eV; formation energies were 0.5 eV off for Schottky and Frenkel pairs, nearly all in halides, and a like calculation of neutral oxygen vacancies was 0.8 eV off."}, "notes": ["An electron that might trap itself beside it wasn't sought. Only the nearest neighbours are listed, so longer bonds may be left out.", "The remaining notes are on the crystal's structure and ground state.", "The ground state's two gaps alone don't show whether spin–orbit coupling has inverted the bands.", "With spin–orbit coupling a gap in r²SCAN is usually too narrow, unless the bands are inverted, so it needn't be nearer the real one than the gap without."], "caution": "Some of these results are doubtful; see the notes after them.", "structure": {"cell": {"a": 6.585}, "sites": [["Y", "4a", 0, 0, 0], ["Pt", "4c", 0.25, 0.25, 0.25], ["Sb", "4b", 0.5, 0.5, 0.5]], "relaxed_in": "r²SCAN", "starting_structure": "a measured one from the Crystallography Open Database"}, "values": {"host_band_gap_eV": 0.79, "stable_charges": [0], "transition_levels": [], "formation_energy_with_fermi_level_at_valence_band_top_eV": {"0": 0.4}, "formation_energy_with_fermi_level_in_mid_gap_eV": 0.4, "growth_for_these_energies": {"favours_the_defect": "most", "chemical_potentials_from_elements_at_0_K_eV": {"As": -0.64, "Sb": -0.57}, "in_equilibrium_with": ["solid YPtAs from the Materials Project"]}}, "ground_state": {"method": "r²SCAN", "program": "our DFT code", "energy_above_hull_meV_per_atom": 0, "magnetic_order": "none"}, "notes_on_the_results": {"notes": ["Charges from +2 to −2 were calculated, in a supercell of 48 atoms whose images lie 11.4 Å apart. There, at one mean-value k-point, away from Γ, VASP relaxed 13 defect structures with PBEsol, and then, with r²SCAN, the best at each charge that the defect held. A relaxation stops, often at its first step in the second functional, once it is predicted to gain under 4 meV more in the first or 8 meV in the second, and that gain is counted. One that runs out of steps may have up to 50 meV left. The size correction (after Kumagai and Oba) uses a static permittivity of 19.3. Across a direct gap of only 0.46 eV that permittivity may be too large, and so the correction too small.", "Aligned by the mean electrostatic potential, HSE06's valence-band top lies 0.14 eV below r²SCAN's, and its conduction-band bottom 0.21 eV above r²SCAN's, whose gap is 0.44 eV with the supercell's settings. These values leave out spin–orbit coupling, which narrows the ground state's gap by 0.21 eV. Unless it is said below, a deep level stays put while those edges move, so its depth changes by that edge's shift.", "The defect is neutral at every Fermi level, with no level in the gap.", "At a charge of 0, it has 4 Pt at 2.85 Å and 6 Y at 3.25 Å, where Sb had 4 Pt at 2.85 Å and 6 Y at 3.29 Å.", "The remaining notes are on the crystal's structure and ground state.", "Without spin–orbit coupling, a narrow gap in r²SCAN of a compound of Sb, Te, Hg or Tl can be too wide as well as too narrow."]}, "run_times": {"this_property": ["Our DFT code, r²SCAN single point (3 atoms, 5×5×5 k-mesh): 6 s on 4 vCPUs (AMD EPYC).", "Our DFT code, HSE06 single point (3 atoms, 6×6×6 k-mesh): 9 s on 16 vCPUs (AMD EPYC).", "Our DFT code, r²SCAN single point with band energies (3 atoms, 7×7×7 k-mesh, bands at 4 k-points): 5 s on 4 vCPUs (AMD EPYC).", "Our DFT code, r²SCAN DFPT Γ-point phonons, permittivity and Born charges with their ground state (3 atoms, 8×8×8 k-mesh, further k-points of its own for the field's response): 38 s on 4 vCPUs (AMD EPYC).", "pydefect, finite-size charge corrections, 12 runs: 2 to 3 s each on 4 vCPUs, summing to 26 s.", "Its runs, timed or not, include those on the perfect crystal, and any on an element, but not those behind its hull of competing phases."]}}